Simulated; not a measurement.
{"material": "amorphous Si₈₉Ca₁₁ oxynitride with 52% N", "nominal_atomic_percent": {"Ca": 4.4, "N": 31.2, "O": 28.8, "Si": 35.6}, "how_its_cells_were_made": "The learned potential PET-MAD-S 1.6 cooled 6 melts of about 102 atoms (starting temperature 3800 to 4300 K) at 85 to 94 K/ps, with its pressure corrected to DFT's, to 45% of their starting temperature, and then to 300 K in a few ps. VASP, in r²SCAN+rVV10 without spin, then relaxed each glass's atoms and volume at 0 K. Springs kept the hot anions from pairing. So fast a quench leaves more disorder than a real glass has, and the composition may really crystallise or unmix.", "cells": 6, "density": {"method": "The volume that VASP's r²SCAN+rVV10 gave after the learned potential's quench.", "known_error": "It was 4% from the measured density (root mean square) in 45 oxide glasses and dense films.", "g_per_cm3": 2.82}, "thermal_conductivity": {"method": "Calculated by the harmonic theory of Allen and Feldman, in r²SCAN+rVV10 without spin, by our plane-wave PAW DFT code. That relaxed each cell's atoms again at its volume, to 0.003 eV/Å, and found its force constants by perturbation theory, at 500 eV and Γ. They were interpolated to 4×4×4 wavevectors, with the long-ranged forces of the Born charges. A mode's diffusivity sums its couplings to the others by the heat flux, and we gave that sum's delta function a Gaussian's standard deviation of 1.6 meV, which is four spacings of the lower half of the modes. The modes have Bose–Einstein statistics, and the structure is frozen at every temperature. Anharmonicity, the long free paths of sound waves, any electrons' heat and a film's interfaces are left out.", "known_error": "It usually reads low, and it failed its check on films. For about 55 bulk oxide glasses at room temperature, it gave a median 0.8 of the measured value, and 0.65 to 1.1 for eight in ten. About a quarter of those were measured as diffusivities, which we multiplied by our own heat capacities. For 19 oxide and nitride films the median was 0.8 too, but that range was 0.5 to 1.6, and it predicted the changes between one laboratory's films no better than assuming none. In–Zn and In–Ga–Zn oxides read 0.45 to 0.75, and no oxide of Hf or Zr could be checked. Other temperatures are nearly unchecked, and the cold values can be much lower still, as Si₃N₄'s was at 100 K.", "numerical_tests": "In tests on three to fourteen oxide cells each, other k-points, a higher cutoff or HSE06 moved the value at 300 K by under 2%. Twice the atoms moved Al₂O₃'s by 2%, and SiO₂'s by −1 ± 8%. VASP's force constants, with our own sum, agreed within 3% in two cells.", "cautions": ["Some of these results are doubtful; see the notes after them."], "at_300_k_w_per_m_k": 1.08, "its_standard_error_over_the_cells": 0.02, "by_cell_at_300_k_w_per_m_k": {"1": 1.14, "2": 1.04, "3": 1.07, "4": 1.14, "5": 1.03, "6": 1.07}, "thermal_diffusivity_at_300_k_mm2_per_s": 0.546, "by_temperature_w_per_m_k": {"100 K": 0.445, "150 K": 0.681, "200 K": 0.856, "250 K": 0.986, "300 K": 1.08, "400 K": 1.22, "500 K": 1.3, "600 K": 1.35}, "notes_on_the_results": {"cautions": ["In cells 2 and 4, halving or doubling the Gaussian changes the value at 100 K by 10 to 13%."]}}, "minimum_thermal_conductivity": {"method": "Cahill and Pohl's formula, for comparison, with the speeds of sound from Voigt's averages of VASP's r²SCAN+rVV10 elastic constants. For those a learned potential proposed how the ions follow a strain.", "known_error": "For about 75 oxides and nitrides, the value at 300 K was a median 1.0 times the measured one, and 0.7 to 1.6 for eight in ten. Such cells' Young's moduli average about a fifth under the measured ones, so the speeds are probably a tenth low.", "longitudinal_and_transverse_speeds_km_per_s": [8.14, 4.67], "at_300_k_w_per_m_k": 1.4, "at_high_temperature_w_per_m_k": 1.8}, "thermodynamics": {"method": "Our harmonic sums over the same r²SCAN+rVV10 modes of our DFT code, at constant volume.", "known_error": "They weren't checked against measurements. They leave out anharmonicity, expansion, the glass transition and the configurational entropy.", "heat_capacity_j_per_g_k": {"100 K": 0.209, "150 K": 0.359, "200 K": 0.493, "250 K": 0.607, "300 K": 0.703, "400 K": 0.848, "500 K": 0.944, "600 K": 1.01}, "vibrational_entropy_at_300_k_j_per_k_and_mole_of_atoms": 12.2, "zero_point_energy_mev_per_atom": 105.0}, "vibrations": {"method": "Our sums over the same harmonic r²SCAN+rVV10 modes and Allen–Feldman diffusivities of our DFT code, with the cells pooled. A participation ratio is 1 where all atoms share a mode's energy equally.", "known_error": "They weren't checked against measurements. In four cells of various glasses, VASP's wavenumbers agreed within about 5 cm⁻¹ (root mean square). So small a cell describes the lowest band poorly, and overstates a localised mode's participation ratio.", "columns": ["per cent of the modes", "their mean diffusivity in mm²/s", "per cent of the conductivity at 300 K", "their mean participation ratio at Γ", "per cent of the infrared intensity at Γ, by the Born charges of every cell"], "by_wavenumber_per_cm": {"0 to 100": [2.5, 1.261, 9.9, 0.17, 0.2], "100 to 200": [10.4, 0.751, 23.3, 0.35, 1.1], "200 to 300": [12.4, 0.659, 22.7, 0.46, 1.8], "300 to 400": [13.4, 0.561, 18.7, 0.49, 4.0], "400 to 500": [11.8, 0.45, 11.5, 0.46, 7.1], "500 to 600": [7.5, 0.352, 4.8, 0.4, 5.3], "600 to 700": [7.3, 0.309, 3.3, 0.32, 5.8], "700 to 800": [7.7, 0.231, 2.1, 0.29, 11.4], "800 to 900": [7.5, 0.191, 1.3, 0.22, 19.1], "900 to 1000": [7.5, 0.198, 1.0, 0.19, 22.0], "1000 to 1100": [6.6, 0.256, 0.9, 0.18, 13.0], "1100 to 1200": [4.2, 0.226, 0.4, 0.12, 6.6], "1200 to 1300": [1.0, 0.13, 0.0, 0.05, 2.1], "1300 to 1400": [0.2, 0.047, 0.0, 0.02, 0.5]}}, "dielectric_response": {"method": "Perturbation theory in r²SCAN+rVV10 by our DFT code, on a shifted 2×2×2 mesh, with the ions' part from the harmonic modes at Γ. One soft mode can dominate that part in a cell, so these are medians over every cell.", "known_error": "These weren't themselves checked against measurements. In 356 oxide cells both constants were a median 2% above those of a method in VASP, whose static constant erred by about 25% against measured oxides. That one was 1.6 to 1.8 times too high for five of nine films with much La or Zr, and only 0.4 to 0.6 of the four highest measured constants, those of Nb₂O₅, SrTa₂O₆, LaLuO₃ and a bismuth borate.", "electronic_dielectric_constant": 3.24, "static_dielectric_constant": 7.46, "mean_born_charges_e": {"Ca": 2.45, "N": -2.24, "O": -1.9, "Si": 3.2}}, "run_times": ["r²SCAN+rVV10 relaxation, perturbation theory with a field and Allen–Feldman sums in our DFT code, 6 runs (102 to 103 atoms): 367 to 425 s each on 16 vCPUs (AMD EPYC)."]}